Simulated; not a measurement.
{"formula": "TaWMn4", "space_group": "P-3m1", "property": "relaxed structure and formation energy", "method": {"name": "r²SCAN", "program": "dft", "known_error": "On magnetic metals in our tests, it missed measured formation enthalpies by 0.08 eV per atom and volumes by 2% on average. Its competing phases and elements may have used any of our builds. Put on one zero, their energies agreed within 0.13 meV per atom in nine of ten, but about one magnetic run in fifty ended in another state."}, "notes": ["A learned potential took the relaxation's first steps, and DFT finished it. No distortion of lower symmetry was looked for, except any that an order of spins or orbitals brings, so the crystal may be unstable against one.", "The values with spin–orbit coupling rest on a further run, with no atom moved and the spins started along c. All the others leave it out.", "The hull is built from a list of measured and predicted phases of these elements, in the same method. Most of those were relaxed by a learned potential and then loosely by DFT, which in a few left the potential's cell as it was.", "In our tests the cohesive energies of 22 transition metals missed by 0.4 eV per atom on average, and a compound carries its elements' errors in proportion.", "The states at the Fermi level are averaged over about 0.1 eV.", "A label such as Mn1 counts that element's sites, in the structure's order.", "The formation energy is relative to bcc Ta, bcc W and antiferromagnetic δ-Mn (lower in r²SCAN than its usual form).", "Our list of phases has no other structure of this formula, so none was compared.", "A non-collinear magnetic order, of which none was calculated, may be lower.", "r²SCAN can give a metal moments that are too large, or that the real one lacks, and can choose the wrong order."], "caution": "Some of these results are doubtful; see the notes after them.", "values": {"formation_energy_eV_per_atom": 0.007, "energy_above_hull_meV_per_atom": 59, "cohesive_energy_eV_per_atom": 4.8, "band_gap_eV": 0.0, "states_at_fermi_level_per_eV_per_atom": 0.75, "unenhanced_sommerfeld_coefficient_mJ_per_K2_per_mol_of_atoms": 1.78, "density_g_per_cm3": 11.74, "volume_Å3_per_atom": 13.78, "magnetic_order": "antiferromagnetic", "kind_of_order_is_decided_in_this_method": true, "net_moment_μB_per_formula_unit": 0.0, "formation_energy_with_spin_orbit_eV_per_atom": 0.006, "band_gap_with_spin_orbit_eV": 0.0, "states_at_fermi_level_with_spin_orbit_per_eV_per_atom": 0.72, "dimensions_of_bonding": 3, "is_polar": false, "nearest_neighbours_Å": {"Mn–Mn": 2.37, "W–Mn": 2.81, "Ta–Mn": 2.83}, "neighbours": {"Ta": "12 Mn (6 at 2.83, 3 at 2.90 and 3 at 2.92 Å), 1 W at 2.84 Å and 3 Ta at 3.08 Å", "W": "12 Mn (3 at 2.81, 6 at 2.85 and 3 at 2.89 Å), 1 Ta at 2.84 Å and 3 W at 3.02 Å", "Mn1": "6 Mn at 2.47 Å and 6 Ta at 2.90 Å [icosahedron]", "Mn2": "6 Mn at 2.44 Å and 6 W at 2.89 Å [icosahedron]", "Mn3": "6 Mn at 2.37 to 2.55 Å, 3 W (1 at 2.81 and 2 at 2.85 Å) and 3 Ta (2 at 2.83 and 1 at 2.92 Å) [icosahedron]"}, "lowest_mixture_of_other_formulas": [{"formula": "Mn", "share_of_atoms": 0.583}, {"formula": "TaW2", "space_group": "I4/mmm", "share_of_atoms": 0.25, "formation_energy_eV_per_atom": -0.119, "structure_is_from": "OQMD"}, {"formula": "TaMn", "space_group": "Pm-3m", "share_of_atoms": 0.167, "formation_energy_eV_per_atom": -0.131, "structure_is_by_analogy": true}], "energy_above_that_mixture_meV_per_atom": 59}, "structure": {"cell": {"a": 4.923, "c": 7.877}, "sites": [["Ta", "2d", "1/3", "2/3", 0.0749], ["W", "2d", "1/3", "2/3", 0.4356], ["Mn", "1a", 0, 0, 0], ["Mn", "1b", 0, 0, 0.5], ["Mn", "6i", 0.1726, 0.8274, 0.7476]], "relaxed_in": "r²SCAN", "before_relaxation": {"source": "a guess, made by putting other elements into another crystal's structure, and relaxing or resizing it with learned potentials", "space_group": "P-3m1", "cell": {"a": 4.838, "c": 7.792}, "sites": [["Ta", "2d", "1/3", "2/3", 0.0718], ["W", "2d", "1/3", "2/3", 0.4429], ["Mn", "1a", 0, 0, 0], ["Mn", "1b", 0, 0, 0.5], ["Mn", "6i", 0.1682, 0.8318, 0.7463]]}}, "notes_on_the_results": {"notes": ["The relaxed crystal is itself among the listed phases, one built by analogy with a form of TaWFe₄.", "In its magnetic order, a distortion strains the crystal by up to 0.8% and shifts atoms by up to 0.06 Å, which is averaged out in the structure that is given."]}, "run_times": {"relaxation_and_ground_state": ["The learned potential PET-OMat, first guess at the structure, which DFT may not use (12 atoms): 9 s on 4 vCPUs (AMD EPYC).", "r²SCAN single point, 2 runs (12 atoms, spin-polarised): 60 s (288 k-points, light settings) and 3.1 min (75 k-points) on 4 vCPUs (AMD EPYC).", "r²SCAN single point (12 atoms, 320 k-points, spin-polarised, light settings): 1.9 min on 16 vCPUs (AMD EPYC).", "r²SCAN relaxation, 7 runs (spin-polarised): from 22 s (12 atoms, 288 k-points, 8 steps) to 79 s (12 atoms, 288 k-points, 10 steps) on 16 vCPUs (AMD EPYC), summing to 5.6 min.", "r²SCAN single point, 15 runs (12 atoms, light settings): from 11 s (320 k-points) to 64 s (288 k-points, spin-polarised) on 4 vCPUs (AMD EPYC), summing to 6.8 min.", "r²SCAN single point, 32 runs (spin-polarised): from 11 s (12 atoms, 8×8×8 k-mesh, light settings) to 84 s (24 atoms, 256 k-points, light settings) on 16 vCPUs (AMD EPYC), summing to 14 min.", "r²SCAN single point, with its SCF unconverged (12 atoms, 320 k-points, spin-polarised, light settings): 3.7 min on 4 vCPUs (AMD EPYC).", "r²SCAN single point with band energies (24 atoms, 280 k-points, bands at 210 k-points, spin-polarised): 98 s on 16 vCPUs (AMD EPYC).", "r²SCAN single point with density of states (24 atoms, 72 k-points, 576-point k-mesh for the density of states, spin-polarised): 53 s on 16 vCPUs (AMD EPYC).", "r²SCAN+SOC single point with density of states (24 atoms, 72 k-points, 576-point k-mesh for the density of states): 3.9 min on 16 vCPUs (AMD EPYC).", "Together these used 8.5 vCPU-hours."]}}